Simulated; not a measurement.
{"material": "PdIn on AlAs(001)", "family": "semiconductors under one contact", "design": {"semiconductor": "AlAs", "face": "(001)", "contact": "PdIn"}, "name": "PdIn on AlAs(001)", "semiconductor": "AlAs", "semiconductor_face": "(001)", "contact": "PdIn", "contact_structure": "CsCl type", "contact_space_group": "Pm-3m", "spin": "none, so any magnetic order is left out", "terminating_element": null, "segregated_element": null, "method": "Periodic cells of alternating semiconductor and contact, each with two interfaces and its own orientation of the contact, which takes the strain. The learned potential PET-MAD chose each cell's endings and arrangement. Our DFT code then relaxed all but the semiconductor's middle in r²SCAN (PAW, 480 eV). A barrier joins r²SCAN's Fermi level to the bulk's HSE06 band edges through the electrostatic potential in that middle, with spin–orbit coupling in the valence edge. It and the interface energy are means of the cell's two interfaces. The interface energy is against the bulk semiconductor and the strained contact, whose strain energy is the learned potential's, at the chemical potentials given, which are in the middle of any range that is left free, and against the pure element for any added atoms. That with no reservoir has each cell at the potentials that favour it least, of those that the two crystals allow. A relaxation has settled once its forces are under 0.12 eV/Å and the next step promises under 0.03 eV, or once they are under 0.35 eV/Å and two steps have gained under 0.03 eV.", "check_against_measurements": {"summary": "The calculated electron barriers were compared with 84 published values, for cleanly laid metals and a few silicides on 16 semiconductors, and their difference between two semiconductors under one contact was 0.42 eV off (root mean square), or 0.38 eV without two partly finished cases. Diamond, SiC, GaN and ZnO were then set aside, as their barriers had been 0.6 to 1.2 eV off in separate checks of changing the contact, and on the other eleven it was 0.30 eV off, against 0.58 eV for predicting none, with barriers that were 0.16 eV too low on average, and nearly 0.4 eV on ZnS, ZnTe and CdTe. The difference between two contacts on one III–V crystal was worse than predicting none, and so was that between two nitrides or other such compounds on Si or Ge. On Ge, counting a later comparison, six of the seven contacts that were calculated under 0.35 eV measure 0.49 to 0.60. The ordered alloys, InAs, GaSb, AlSb, AlP, BP, BAs, BeTe, CdSe, the polar faces of CdS, compound contacts on any of these but Si and Ge, hole barriers, interface energies and the effect of changing the face are unchecked.", "properties": {"electron barrier": {"bar": "missed, with an error in a change of 0.42 eV, against a bar of 0.40 and 1.50 for predicting no change, once two partly finished cases are counted", "least_change_taken_as_resolved": "0.45 eV"}}, "failed": {"a barrier's change between two contacts on one III–V crystal": "an error in a change of 0.22 eV, against a bar of 0.40 and 0.17 for predicting no change", "a barrier's change between two nitrides or other such compounds on Si or Ge": "an error in a change of 0.36 eV, against a bar of 0.40 and 0.26 for predicting no change"}}, "notes": ["arsenic's chemical potential is against its layers as r²SCAN relaxed them, which lie much further apart than in grey arsenic", "every interface is clean and at 0 K; the search lets the outer 3 to 4 Å of each crystal mix, which for a reactive metal can take up most or all of the contact, as that may be only 11 Å thick", "the search is short and can miss the lowest arrangement, and the barriers have no image lowering or band bending", "the k-mesh is shifted to leave out the zone's centre, so states at a band's very edge aren't sampled; a negative barrier means that the Fermi level lies in the band, and its size is rough", "VASP supplied the band edges' small steps from the k-mesh to the true extrema, and the spin–orbit shift"], "electron_barrier_eV": 0.94, "hole_barrier_eV": 1.05, "hse06_band_gap_eV": 1.99, "interface_energy_J_per_m2": 0.88, "interface_energy_with_no_reservoir_J_per_m2": 1.46, "values_are": "means over the cells", "cells_without_a_result": 0, "barrier_standard_error_eV": 0.07, "barrier_standard_error_is": "from the 0.14 eV by which such a contact's cells usually scatter", "chemical_potentials_against_the_elements_eV": {"Al": -0.63, "As": -0.63, "Pd": -0.57, "In": -0.57}, "cells": [{"contact_face": "(111)", "contact_strains_percent": [4.2, 0.3], "area_angstrom2": 96.7, "formula": "Al46As42In30Pd35", "electron_barrier_eV": 1.03, "hole_barrier_eV": 0.96, "interface_energy_J_per_m2": 0.82, "rough_electron_barriers_at_the_semiconductors_upper_and_lower_faces_from_the_field_in_its_middle_eV": [0.9, 1.16], "k_mesh": [4, 2, 1], "largest_force_eV_per_angstrom": 0.057, "relaxation_settled": true, "thickest_mixed_layer_angstrom": 0.0, "contact_atoms": 65, "contact_atoms_over_3.6_angstrom_from_the_semiconductors": 36, "structure_from_the_learned_potential": {"lattice_angstrom": [[-8.028, 0.0, 0.0], [-4.014, -12.041, 0.0], [4.362, 1.174, 32.745]], "species": ["In", "In", "In", "In", "In", "Pd", "Pd", "Pd", "Pd", "Pd", "In", "In", "In", "In", "In", "Pd", "Pd", "Pd", "Pd", "Pd", "Al", "Al", "Al", "Al", "As", "As", "As", "As", "As", "As", "Al", "Al", "Al", "Al", "Al", "Al", "As", "As", "As", "As", "As", "As", "Al", "Al", "Al", "Al", "Al", "Al", "As", "As", "As", "As", "As", "As", "Al", "Al", "Al", "Al", "Al", "Al", "As", "As", "As", "As", "As", "As", "Al", "Al", "Al", "Al", "Al", "Al", "As", "As", "As", "As", "As", "As", "Al", "Al", "Al", "Al", "Al", "Al", "As", "As", "As", "As", "As", "As", "Al", "Al", "Al", "Al", "Al", "Al", "As", "As", "As", "As", "As", "As", "Al", "Al", "Al", "Al", "Al", "Al", "Pd", "Pd", "Pd", "Pd", "Pd", "Pd", "In", "In", "In", "In", "In", "Pd", "Pd", "Pd", "Pd", "In", "In", "In", "In", "In", "Pd", "Pd", "Pd", "Pd", "Pd", "In", "In", "In", "In", "In", "Pd", "Pd", "Pd", "Pd", "Pd", "In", "In", "In", "In", "In", "Pd", "Pd", "Pd", "Pd", "Pd"], "cartesian_positions_angstrom": [[-5.66, -8.012, -13.533], [-5.704, -3.236, -13.452], [-1.681, -0.77, -13.446], [-9.683, -5.632, -13.35], [-9.672, -10.414, -13.311], [-2.922, -8.02, -12.494], [-2.92, -3.157, -12.465], [-6.921, -0.872, -12.416], [-6.828, -5.59, -12.171], [-6.828, -10.473, -12.185], [-8.26, -8.028, -11.684], [-8.327, -3.403, -11.559], [-4.304, -0.616, -11.522], [-4.086, -5.672, -11.403], [-4.086, -10.384, -11.39], [-5.568, -8.028, -10.912], [-5.197, -3.121, -10.767], [-1.184, -0.905, -10.75], [-9.29, -10.147, -10.332], [-9.299, -5.919, -10.332], [-2.809, -2.591, -9.933], [-6.832, -1.467, -9.894], [-6.8, -5.997, -9.705], [-6.786, -10.062, -9.712], [-9.83, -8.032, -8.84], [-6.084, -3.928, -8.53], [-2.065, -0.08, -8.523], [-10.078, -11.726, -8.477], [-2.052, -4.34, -8.475], [-5.981, -8.026, -8.411], [-3.818, -8.028, -7.231], [-8.079, -8.03, -7.103], [-4.088, -0.08, -7.08], [-8.105, -3.936, -7.081], [-4.068, -11.917, -7.081], [-4.071, -4.137, -7.083], [-8.022, -5.994, -5.694], [-8.033, -1.93, -5.688], [-4.012, -6.105, -5.674], [-4.019, -2.086, -5.688], [-8.022, -10.064, -5.693], [-4.012, -9.949, -5.672], [-6.021, -10.034, -4.257], [-6.021, -6.021, -4.257], [-10.034, -10.034, -4.257], [-2.007, -6.021, -4.257], [-2.007, -2.007, -4.257], [-6.021, -2.007, -4.257], [-6.021, -8.028, -2.838], [-6.021, -4.014, -2.838], [-10.034, -8.028, -2.838], [-2.007, -4.014, -2.838], [-2.007, 0.0, -2.838], [-6.021, 0.0, -2.838], [-4.014, -12.041, -1.419], [-4.014, -8.028, -1.419], [-8.028, -12.041, -1.419], [-8.028, -8.028, -1.419], [-8.028, -4.014, -1.419], [-4.014, -4.014, -1.419], [-4.014, -10.034, 0.0], [-4.014, -6.021, 0.0], [-8.028, -10.034, 0.0], [-8.028, -6.021, 0.0], [-8.028, -2.007, 0.0], [-4.014, -2.007, 0.0], [-6.021, -2.007, 1.419], [-10.034, -10.034, 1.419], [-2.007, -2.007, 1.419], [-6.021, -10.034, 1.419], [-6.021, -6.021, 1.419], [-2.007, -6.021, 1.419], [-10.034, -12.041, 2.838], [-10.034, -8.028, 2.838], [-6.021, -12.041, 2.838], [-6.021, -8.028, 2.838], [-6.021, -4.014, 2.838], [-2.007, -4.014, 2.838], [-4.014, -4.014, 4.257], [-8.028, -12.041, 4.257], [-8.028, -4.014, 4.257], [-4.014, -12.041, 4.257], [-4.014, -8.028, 4.257], [-8.028, -8.028, 4.257], [-3.972, -2.007, 5.713], [-8.07, -10.012, 5.717], [-7.921, -2.007, 5.661], [-4.022, -10.013, 5.669], [-4.058, -6.045, 5.719], [-8.034, -6.043, 5.671], [-1.891, -2.01, 7.038], [-10.033, -6.042, 7.068], [-6.018, -10.01, 7.068], [-10.098, -9.907, 7.138], [-6.086, -6.151, 7.147], [-5.963, -2.005, 7.174], [-1.901, -4.027, 8.441], [-5.923, -12.03, 8.432], [-10.146, -11.927, 8.528], [-6.115, -4.122, 8.524], [-6.196, -8.172, 8.678], [-10.199, -7.894, 8.666], [-3.965, -0.698, 9.53], [-3.952, -3.305, 9.544], [-4.074, -12.03, 10.105], [-8.066, -4.01, 10.101], [-8.247, -8.914, 10.148], [-4.217, -7.197, 10.126], [-5.437, -4.678, 10.981], [-9.44, -11.333, 10.968], [-9.672, -6.955, 11.111], [-5.634, -9.122, 11.138], [-1.215, -2.011, 11.11], [-3.998, -1.996, 11.698], [-10.98, -9.241, 11.953], [-6.675, -2.003, 11.888], [-6.974, -6.808, 11.865], [-6.812, -11.55, 11.953], [-2.802, -4.498, 11.985], [-4.143, -11.59, 12.541], [-8.14, -4.47, 12.536], [-8.264, -9.223, 12.65], [-4.287, -6.824, 12.604], [-5.509, -4.365, 13.745], [-9.529, -11.665, 13.723], [-1.596, -1.999, 13.754], [-9.569, -6.84, 13.794], [-5.543, -9.197, 13.849], [-6.946, -1.999, 14.696], [-6.885, -11.595, 14.77], [-10.824, -9.315, 14.813], [-6.861, -6.709, 14.687], [-2.874, -4.399, 14.834], [-4.181, -11.656, 15.561], [-8.149, -9.194, 15.614], [-4.176, -6.844, 15.516], [-8.182, -4.392, 15.572], [-4.211, -1.994, 15.499], [-5.446, -4.401, 16.574], [-1.536, -2.034, 16.513], [-9.509, -11.641, 16.5], [-5.428, -9.296, 16.643], [-9.55, -6.775, 16.504], [-6.815, -1.99, 17.462], [-6.797, -11.683, 17.516], [-10.746, -9.242, 17.578], [-6.778, -6.836, 17.453], [-2.746, -4.426, 17.597], [-4.124, -6.858, 18.259], [-8.004, -4.407, 18.372], [-4.153, -2.048, 18.317], [-4.121, -11.621, 18.37], [-8.01, -9.263, 18.41]]}, "structure_relaxed_in_r2scan": {"lattice_angstrom": [[-8.028, 0.0, 0.0], [-4.014, -12.041, 0.0], [4.074, 1.216, 32.751]], "species": ["In", "In", "In", "In", "In", "Pd", "Pd", "Pd", "Pd", "Pd", "In", "In", "In", "In", "In", "Pd", "Pd", "Pd", "Pd", "Pd", "Al", "Al", "Al", "Al", "As", "As", "As", "As", "As", "As", "Al", "Al", "Al", "Al", "Al", "Al", "As", "As", "As", "As", "As", "As", "Al", "Al", "Al", "Al", "Al", "Al", "As", "As", "As", "As", "As", "As", "Al", "Al", "Al", "Al", "Al", "Al", "As", "As", "As", "As", "As", "As", "Al", "Al", "Al", "Al", "Al", "Al", "As", "As", "As", "As", "As", "As", "Al", "Al", "Al", "Al", "Al", "Al", "As", "As", "As", "As", "As", "As", "Al", "Al", "Al", "Al", "Al", "Al", "As", "As", "As", "As", "As", "As", "Al", "Al", "Al", "Al", "Al", "Al", "Pd", "Pd", "Pd", "Pd", "Pd", "Pd", "In", "In", "In", "In", "In", "Pd", "Pd", "Pd", "Pd", "In", "In", "In", "In", "In", "Pd", "Pd", "Pd", "Pd", "Pd", "In", "In", "In", "In", "In", "Pd", "Pd", "Pd", "Pd", "Pd", "In", "In", "In", "In", "In", "Pd", "Pd", "Pd", "Pd", "Pd"], "cartesian_positions_angstrom": [[-5.528, -8.039, -13.538], [-5.574, -3.305, -13.474], [-1.53, -0.724, -13.473], [-9.616, -5.638, -13.339], [-9.605, -10.417, -13.318], [-2.885, -8.014, -12.507], [-2.98, -2.921, -12.479], [-6.95, -1.028, -12.42], [-6.935, -5.616, -12.225], [-6.873, -10.435, -12.251], [-8.248, -8.034, -11.681], [-8.381, -3.42, -11.547], [-4.326, -0.584, -11.541], [-4.075, -5.647, -11.48], [-4.056, -10.402, -11.44], [-5.558, -8.022, -10.922], [-5.336, -3.13, -10.784], [-1.317, -0.89, -10.761], [-9.318, -10.115, -10.303], [-9.339, -5.948, -10.297], [-2.902, -2.617, -9.962], [-6.922, -1.447, -9.914], [-6.798, -6.0, -9.739], [-6.776, -10.049, -9.746], [-9.786, -8.032, -8.802], [-6.103, -3.967, -8.507], [-2.065, -0.022, -8.497], [-10.094, -11.76, -8.482], [-2.084, -4.316, -8.483], [-5.947, -8.018, -8.411], [-3.792, -8.031, -7.235], [-8.032, -8.033, -7.092], [-4.089, -0.084, -7.091], [-8.12, -3.939, -7.088], [-4.064, -11.912, -7.068], [-4.083, -4.145, -7.075], [-8.026, -5.992, -5.686], [-8.039, -1.933, -5.685], [-4.007, -6.112, -5.665], [-4.024, -2.087, -5.686], [-8.024, -10.071, -5.686], [-4.005, -9.944, -5.662], [-6.021, -10.034, -4.257], [-6.021, -6.021, -4.257], [-10.034, -10.034, -4.257], [-2.007, -6.021, -4.257], [-2.007, -2.007, -4.257], [-6.021, -2.007, -4.257], [-6.021, -8.028, -2.838], [-6.021, -4.014, -2.838], [-10.034, -8.028, -2.838], [-2.007, -4.014, -2.838], [-2.007, 0.0, -2.838], [-6.021, 0.0, -2.838], [-4.014, -12.041, -1.419], [-4.014, -8.028, -1.419], [-8.028, -12.041, -1.419], [-8.028, -8.028, -1.419], [-8.028, -4.014, -1.419], [-4.014, -4.014, -1.419], [-4.014, -10.034, 0.0], [-4.014, -6.021, 0.0], [-8.028, -10.034, 0.0], [-8.028, -6.021, 0.0], [-8.028, -2.007, 0.0], [-4.014, -2.007, 0.0], [-6.021, -2.007, 1.419], [-10.034, -10.034, 1.419], [-2.007, -2.007, 1.419], [-6.021, -10.034, 1.419], [-6.021, -6.021, 1.419], [-2.007, -6.021, 1.419], [-10.034, -12.041, 2.838], [-10.034, -8.028, 2.838], [-6.021, -12.041, 2.838], [-6.021, -8.028, 2.838], [-6.021, -4.014, 2.838], [-2.007, -4.014, 2.838], [-4.014, -4.014, 4.257], [-8.028, -12.041, 4.257], [-8.028, -4.014, 4.257], [-4.014, -12.041, 4.257], [-4.014, -8.028, 4.257], [-8.028, -8.028, 4.257], [-3.947, -2.006, 5.705], [-8.073, -10.014, 5.715], [-7.861, -2.006, 5.658], [-4.023, -10.014, 5.658], [-4.053, -6.04, 5.715], [-8.033, -6.04, 5.658], [-1.841, -2.006, 7.016], [-10.023, -6.034, 7.075], [-6.015, -10.019, 7.072], [-10.106, -9.915, 7.145], [-6.087, -6.147, 7.14], [-5.9, -2.006, 7.23], [-1.86, -4.009, 8.426], [-5.888, -12.041, 8.42], [-10.165, -11.917, 8.546], [-6.126, -4.137, 8.529], [-6.197, -8.153, 8.66], [-10.214, -7.903, 8.653], [-3.941, -0.708, 9.497], [-3.926, -3.314, 9.511], [-4.062, -12.028, 10.134], [-8.043, -4.006, 10.112], [-8.272, -8.893, 10.115], [-4.256, -7.18, 10.131], [-5.353, -4.758, 10.953], [-9.357, -11.266, 10.938], [-9.73, -6.979, 11.109], [-5.679, -9.122, 11.124], [-1.135, -2.007, 11.144], [-3.943, -2.001, 11.667], [-11.006, -9.281, 11.923], [-6.612, -2.01, 11.902], [-6.994, -6.788, 11.855], [-6.799, -11.571, 11.953], [-2.784, -4.492, 11.975], [-4.151, -11.591, 12.622], [-8.132, -4.471, 12.574], [-8.272, -9.182, 12.663], [-4.29, -6.885, 12.679], [-5.514, -4.378, 13.726], [-9.531, -11.702, 13.697], [-1.637, -2.019, 13.756], [-9.615, -6.829, 13.778], [-5.57, -9.242, 13.834], [-6.943, -2.022, 14.717], [-6.907, -11.644, 14.796], [-10.904, -9.264, 14.775], [-6.918, -6.845, 14.675], [-2.931, -4.444, 14.836], [-4.19, -11.672, 15.54], [-8.207, -9.241, 15.545], [-4.235, -6.848, 15.536], [-8.195, -4.432, 15.466], [-4.221, -2.005, 15.532], [-5.475, -4.344, 16.566], [-1.516, -2.082, 16.504], [-9.516, -11.651, 16.482], [-5.496, -9.349, 16.635], [-9.552, -6.791, 16.494], [-6.861, -1.959, 17.5], [-6.84, -11.704, 17.548], [-10.849, -9.203, 17.554], [-6.853, -6.822, 17.451], [-2.814, -4.447, 17.598], [-4.192, -6.823, 18.255], [-8.092, -4.376, 18.193], [-4.175, -2.102, 18.361], [-4.146, -11.554, 18.342], [-8.139, -9.242, 18.264]]}}, {"contact_face": "(100)", "contact_strains_percent": [-2.9, -2.9], "area_angstrom2": 80.6, "formula": "Al42As35In33Pd41", "electron_barrier_eV": 0.94, "hole_barrier_eV": 1.05, "interface_energy_J_per_m2": 0.88, "rough_electron_barriers_at_the_semiconductors_upper_and_lower_faces_from_the_field_in_its_middle_eV": [1.05, 0.83], "k_mesh": [4, 4, 1], "largest_force_eV_per_angstrom": 0.038, "relaxation_settled": true, "thickest_mixed_layer_angstrom": 0.9, "contact_atoms": 74, "contact_atoms_over_3.6_angstrom_from_the_semiconductors": 44, "structure_from_the_learned_potential": {"lattice_angstrom": [[4.014, 8.028, 0.0], [-8.028, 4.014, 0.0], [-1.485, 3.152, 37.359]], "species": ["In", "In", "In", "In", "In", "In", "In", "In", "Pd", "Pd", "Pd", "Pd", "Pd", "Pd", "Pd", "Pd", "Al", "Al", "In", "Al", "Al", "Al", "Pd", "As", "As", "As", "As", "As", "Al", "Al", "Al", "Al", "Al", "As", "As", "As", "As", "As", "Al", "Al", "Al", "Al", "Al", "As", "As", "As", "As", "As", "Al", "Al", "Al", "Al", "Al", "As", "As", "As", "As", "As", "Al", "Al", "Al", "Al", "Al", "As", "As", "As", "As", "As", "Al", "Al", "Al", "Al", "Al", "As", "As", "As", "As", "As", "Al", "Al", "Al", "Al", "Al", "As", "As", "As", "As", "As", "Al", "Al", "Al", "Al", "Al", "Al", "Al", "Pd", "Pd", "Pd", "Pd", "Pd", "Pd", "Pd", "Pd", "In", "In", "In", "In", "In", "In", "In", "In", "Pd", "Pd", "Pd", "Pd", "Pd", "Pd", "Pd", "Pd", "In", "In", "In", "In", "In", "In", "In", "In", "Pd", "Pd", "Pd", "Pd", "Pd", "Pd", "Pd", "Pd", "In", "In", "In", "In", "In", "In", "In", "In", "Pd", "Pd", "Pd", "Pd", "Pd", "Pd", "Pd", "Pd"], "cartesian_positions_angstrom": [[2.848, 6.104, -13.611], [-2.051, 1.148, -13.469], [0.843, 2.116, -13.477], [-0.128, 5.034, -13.456], [-2.242, 11.106, -13.392], [-4.219, 7.176, -13.448], [-1.23, 8.066, -13.353], [-3.021, 4.151, -13.273], [-4.129, 2.116, -11.869], [-5.217, 5.121, -11.892], [1.069, 7.119, -11.895], [-3.513, 9.277, -11.664], [-0.183, 0.13, -11.556], [1.78, 4.207, -11.468], [-0.836, 2.99, -11.411], [-1.222, 7.796, -10.659], [-0.33, 5.475, -10.507], [-2.377, 1.34, -10.308], [-3.513, 6.533, -10.334], [-6.852, 6.044, -10.194], [2.668, 6.219, -10.15], [-1.943, 10.273, -10.033], [-3.899, 3.857, -9.612], [-1.545, 3.858, -9.029], [-5.965, 8.057, -8.731], [-6.253, 4.223, -8.576], [2.005, 7.905, -8.4], [-2.018, 8.298, -8.398], [0.097, 3.982, -7.194], [-4.117, 4.044, -7.19], [-4.056, 8.017, -7.137], [-0.024, 7.98, -7.035], [3.954, 8.025, -6.97], [0.011, 10.07, -5.717], [-4.005, 6.007, -5.721], [-4.026, 9.995, -5.658], [0.01, 2.045, -5.67], [-0.013, 5.952, -5.691], [2.007, 6.021, -4.257], [-2.007, 2.007, -4.257], [-2.007, 6.021, -4.257], [-2.007, 10.034, -4.257], [-6.021, 6.021, -4.257], [2.007, 8.028, -2.838], [-2.007, 4.014, -2.838], [-2.007, 8.028, -2.838], [-6.021, 4.014, -2.838], [2.007, 4.014, -2.838], [-4.014, 8.028, -1.419], [4.014, 8.028, -1.419], [0.0, 4.014, -1.419], [0.0, 8.028, -1.419], [-4.014, 4.014, -1.419], [-4.014, 10.034, 0.0], [0.0, 2.007, 0.0], [0.0, 6.021, 0.0], [-4.014, 2.007, 0.0], [-4.014, 6.021, 0.0], [-2.007, 6.021, 1.419], [-2.007, 10.034, 1.419], [-6.021, 6.021, 1.419], [2.007, 6.021, 1.419], [-2.007, 2.007, 1.419], [-2.007, 8.028, 2.838], [-6.021, 4.014, 2.838], [2.007, 4.014, 2.838], [2.007, 8.028, 2.838], [-2.007, 4.014, 2.838], [0.0, 4.014, 4.257], [0.0, 8.028, 4.257], [-4.014, 4.014, 4.257], [-4.014, 8.028, 4.257], [0.0, 0.0, 4.257], [-0.001, 6.006, 5.659], [-3.971, 1.995, 5.715], [-4.066, 6.023, 5.685], [-4.06, 10.05, 5.698], [0.061, 2.013, 5.665], [-2.023, 5.997, 7.025], [-2.025, 10.052, 7.068], [-1.89, 2.019, 7.1], [1.943, 5.961, 7.154], [-6.042, 6.047, 7.192], [-2.248, 8.0, 8.369], [2.042, 8.017, 8.495], [-5.796, 4.005, 8.511], [-1.87, 4.051, 8.517], [1.833, 4.006, 8.72], [-4.075, 7.488, 10.077], [-3.747, 4.133, 10.09], [2.65, 6.532, 10.431], [-0.368, 4.708, 10.401], [-1.352, 8.207, 10.571], [1.287, 9.065, 10.615], [-6.772, 3.647, 10.677], [1.933, 4.299, 11.346], [-2.406, 6.05, 11.549], [-5.207, 5.481, 11.644], [-3.403, 9.447, 11.708], [-0.671, 10.386, 11.69], [0.416, 6.826, 11.708], [-1.872, 3.098, 11.832], [3.235, 8.278, 12.121], [0.538, 2.38, 13.137], [-4.539, 7.346, 13.523], [-1.59, 8.211, 13.538], [-3.648, 4.28, 13.591], [-0.664, 5.114, 13.573], [2.374, 6.141, 13.606], [-2.56, 11.363, 13.622], [1.281, 9.242, 13.698], [0.322, 7.129, 15.262], [1.329, 4.199, 15.338], [-3.568, 9.294, 15.27], [-2.644, 6.268, 15.299], [-1.623, 3.202, 15.314], [3.436, 8.319, 15.176], [-5.646, 5.393, 15.239], [-0.646, 10.272, 15.349], [1.397, 9.219, 17.007], [2.4, 6.278, 16.968], [-2.66, 11.314, 16.997], [-1.623, 8.24, 17.037], [-0.659, 5.225, 17.052], [0.353, 2.207, 17.002], [-4.618, 7.289, 17.004], [-3.636, 4.262, 16.994], [0.412, 7.242, 18.752], [1.41, 4.228, 18.656], [-3.651, 9.297, 18.741], [-2.676, 6.248, 18.778], [-1.642, 3.198, 18.776], [3.395, 8.247, 18.811], [-5.642, 5.267, 18.694], [-0.636, 10.295, 18.658], [1.348, 9.269, 20.457], [2.391, 6.205, 20.482], [-2.614, 11.285, 20.489], [-1.652, 8.302, 20.421], [-0.591, 5.208, 20.405], [0.431, 2.24, 20.487], [-4.672, 7.252, 20.499], [-3.694, 4.23, 20.474], [0.322, 7.222, 22.04], [1.442, 4.207, 22.322], [-3.646, 9.246, 22.261], [-2.6, 6.24, 22.061], [-1.602, 3.267, 22.092], [3.412, 8.246, 22.168], [-5.636, 5.272, 22.349], [-0.713, 10.282, 22.265]]}, "structure_relaxed_in_r2scan": {"lattice_angstrom": [[4.014, 8.028, 0.0], [-8.028, 4.014, 0.0], [-1.493, 3.147, 37.283]], "species": ["In", "In", "In", "In", "In", "In", "In", "In", "Pd", "Pd", "Pd", "Pd", "Pd", "Pd", "Pd", "Pd", "Al", "Al", "In", "Al", "Al", "Al", "Pd", "As", "As", "As", "As", "As", "Al", "Al", "Al", "Al", "Al", "As", "As", "As", "As", "As", "Al", "Al", "Al", "Al", "Al", "As", "As", "As", "As", "As", "Al", "Al", "Al", "Al", "Al", "As", "As", "As", "As", "As", "Al", "Al", "Al", "Al", "Al", "As", "As", "As", "As", "As", "Al", "Al", "Al", "Al", "Al", "As", "As", "As", "As", "As", "Al", "Al", "Al", "Al", "Al", "As", "As", "As", "As", "As", "Al", "Al", "Al", "Al", "Al", "Al", "Al", "Pd", "Pd", "Pd", "Pd", "Pd", "Pd", "Pd", "Pd", "In", "In", "In", "In", "In", "In", "In", "In", "Pd", "Pd", "Pd", "Pd", "Pd", "Pd", "Pd", "Pd", "In", "In", "In", "In", "In", "In", "In", "In", "Pd", "Pd", "Pd", "Pd", "Pd", "Pd", "Pd", "Pd", "In", "In", "In", "In", "In", "In", "In", "In", "Pd", "Pd", "Pd", "Pd", "Pd", "Pd", "Pd", "Pd"], "cartesian_positions_angstrom": [[2.833, 6.12, -13.584], [-2.056, 1.166, -13.442], [0.857, 2.132, -13.464], [-0.127, 5.035, -13.413], [-2.24, 11.123, -13.396], [-4.193, 7.188, -13.402], [-1.222, 8.05, -13.342], [-3.009, 4.141, -13.223], [-4.185, 2.09, -11.85], [-5.21, 5.126, -11.907], [1.075, 7.142, -11.856], [-3.487, 9.315, -11.675], [-0.17, 0.145, -11.59], [1.832, 4.211, -11.435], [-0.787, 2.979, -11.393], [-1.257, 7.773, -10.646], [-0.307, 5.478, -10.502], [-2.389, 1.4, -10.279], [-3.524, 6.484, -10.261], [-6.818, 6.011, -10.172], [2.7, 6.236, -10.127], [-1.947, 10.271, -9.986], [-3.893, 3.84, -9.61], [-1.538, 3.877, -9.043], [-5.963, 8.049, -8.718], [-6.269, 4.21, -8.544], [2.01, 7.92, -8.409], [-2.021, 8.321, -8.365], [0.085, 3.987, -7.202], [-4.134, 4.036, -7.192], [-4.056, 8.02, -7.129], [-0.012, 7.972, -7.048], [3.942, 8.032, -6.957], [0.012, 10.064, -5.716], [-4.008, 6.006, -5.716], [-4.031, 9.995, -5.648], [0.007, 2.058, -5.661], [-0.012, 5.949, -5.687], [2.007, 6.021, -4.257], [-2.007, 2.007, -4.257], [-2.007, 6.021, -4.257], [-2.007, 10.034, -4.257], [-6.021, 6.021, -4.257], [2.007, 8.028, -2.838], [-2.007, 4.014, -2.838], [-2.007, 8.028, -2.838], [-6.021, 4.014, -2.838], [2.007, 4.014, -2.838], [-4.014, 8.028, -1.419], [4.014, 8.028, -1.419], [0.0, 4.014, -1.419], [0.0, 8.028, -1.419], [-4.014, 4.014, -1.419], [-4.014, 10.034, 0.0], [0.0, 2.007, 0.0], [0.0, 6.021, 0.0], [-4.014, 2.007, 0.0], [-4.014, 6.021, 0.0], [-2.007, 6.021, 1.419], [-2.007, 10.034, 1.419], [-6.021, 6.021, 1.419], [2.007, 6.021, 1.419], [-2.007, 2.007, 1.419], [-2.007, 8.028, 2.838], [-6.021, 4.014, 2.838], [2.007, 4.014, 2.838], [2.007, 8.028, 2.838], [-2.007, 4.014, 2.838], [0.0, 4.014, 4.257], [0.0, 8.028, 4.257], [-4.014, 4.014, 4.257], [-4.014, 8.028, 4.257], [0.0, 0.0, 4.257], [-0.001, 6.01, 5.66], [-3.973, 1.998, 5.709], [-4.061, 6.025, 5.687], [-4.068, 10.05, 5.694], [0.055, 2.011, 5.658], [-2.018, 6.001, 7.047], [-2.028, 10.05, 7.071], [-1.896, 2.012, 7.098], [1.943, 5.979, 7.165], [-6.048, 6.054, 7.19], [-2.238, 8.009, 8.378], [2.05, 8.03, 8.512], [-5.81, 4.015, 8.496], [-1.881, 4.038, 8.518], [1.83, 4.012, 8.715], [-4.065, 7.486, 10.081], [-3.778, 4.13, 10.052], [2.629, 6.519, 10.451], [-0.378, 4.703, 10.379], [-1.404, 8.227, 10.607], [1.253, 9.03, 10.641], [-6.754, 3.598, 10.662], [1.903, 4.283, 11.348], [-2.41, 5.982, 11.512], [-5.213, 5.48, 11.649], [-3.44, 9.465, 11.741], [-0.652, 10.422, 11.709], [0.386, 6.811, 11.725], [-1.83, 3.066, 11.857], [3.261, 8.278, 12.116], [0.555, 2.372, 13.163], [-4.557, 7.342, 13.526], [-1.605, 8.21, 13.534], [-3.634, 4.284, 13.585], [-0.668, 5.123, 13.579], [2.358, 6.146, 13.604], [-2.56, 11.372, 13.617], [1.293, 9.228, 13.691], [0.324, 7.16, 15.261], [1.332, 4.205, 15.342], [-3.608, 9.294, 15.256], [-2.672, 6.26, 15.289], [-1.59, 3.191, 15.284], [3.422, 8.3, 15.213], [-5.644, 5.366, 15.271], [-0.628, 10.279, 15.29], [1.389, 9.24, 17.011], [2.39, 6.278, 16.978], [-2.636, 11.296, 16.988], [-1.625, 8.252, 17.022], [-0.664, 5.232, 17.036], [0.354, 2.217, 17.01], [-4.616, 7.282, 17.013], [-3.624, 4.239, 16.996], [0.388, 7.252, 18.708], [1.407, 4.236, 18.654], [-3.644, 9.294, 18.707], [-2.662, 6.24, 18.759], [-1.645, 3.213, 18.764], [3.41, 8.252, 18.77], [-5.641, 5.254, 18.659], [-0.65, 10.285, 18.726], [1.365, 9.259, 20.407], [2.394, 6.212, 20.435], [-2.64, 11.29, 20.46], [-1.664, 8.281, 20.392], [-0.582, 5.213, 20.377], [0.434, 2.245, 20.447], [-4.668, 7.248, 20.455], [-3.696, 4.241, 20.441], [0.329, 7.228, 22.004], [1.466, 4.223, 22.258], [-3.655, 9.225, 22.226], [-2.606, 6.239, 22.03], [-1.616, 3.262, 22.056], [3.391, 8.249, 22.132], [-5.649, 5.269, 22.305], [-0.724, 10.272, 22.176]]}}, {"contact_face": "(110)", "contact_strains_percent": [6.4, 0.3], "area_angstrom2": 96.7, "formula": "Al48As42In36Pd40", "electron_barrier_eV": 0.84, "hole_barrier_eV": 1.15, "interface_energy_J_per_m2": 0.93, "k_mesh": [6, 2, 1], "largest_force_eV_per_angstrom": 0.056, "relaxation_settled": true, "thickest_mixed_layer_angstrom": 0.0, "contact_atoms": 76, "contact_atoms_over_3.6_angstrom_from_the_semiconductors": 48, "structure_from_the_learned_potential": {"lattice_angstrom": [[4.014, 4.014, 0.0], [-12.041, 12.041, 0.0], [4.76, -0.918, 35.527]], "species": ["In", "In", "In", "In", "In", "Pd", "Pd", "Pd", "In", "Pd", "Pd", "Pd", "In", "Pd", "In", "Pd", "Pd", "In", "In", "In", "Pd", "In", "Pd", "Pd", "Pd", "Pd", "Al", "Al", "Al", "Al", "Al", "Al", "As", "As", "As", "As", "As", "As", "Al", "Al", "Al", "Al", "Al", "Al", "As", "As", "As", "As", "As", "As", "Al", "Al", "Al", "Al", "Al", "Al", "As", "As", "As", "As", "As", "As", "Al", "Al", "Al", "Al", "Al", "Al", "As", "As", "As", "As", "As", "As", "Al", "Al", "Al", "Al", "Al", "Al", "As", "As", "As", "As", "As", "As", "Al", "Al", "Al", "Al", "Al", "Al", "As", "As", "As", "As", "As", "As", "Al", "Al", "Al", "Al", "Al", "Al", "As", "As", "As", "As", "As", "As", "Al", "Al", "Al", "Pd", "Al", "Al", "Al", "Pd", "Pd", "Pd", "In", "Pd", "In", "In", "In", "In", "Pd", "Pd", "In", "Pd", "Pd", "Pd", "Pd", "Pd", "In", "Pd", "Pd", "In", "In", "In", "In", "In", "Pd", "Pd", "Pd", "Pd", "Pd", "Pd", "In", "In", "In", "In", "In", "In", "Pd", "Pd", "Pd", "Pd", "Pd", "Pd", "In", "In", "In", "In", "In", "In"], "cartesian_positions_angstrom": [[-0.471, 7.132, -14.454], [-9.851, 14.09, -14.522], [-1.171, 2.63, -14.451], [-7.356, 8.664, -14.513], [-6.501, 13.652, -14.433], [-8.47, 11.594, -14.615], [-4.959, 10.27, -14.435], [0.879, 4.569, -14.53], [-3.934, 7.71, -14.129], [-2.564, 5.158, -14.408], [-11.933, 12.147, -14.427], [-5.868, 5.588, -14.195], [-6.633, 11.401, -12.496], [-2.749, 2.69, -12.206], [-10.107, 12.003, -12.291], [-5.956, 8.639, -12.199], [-1.904, 7.218, -12.157], [2.416, 4.118, -12.208], [-4.096, 5.312, -12.011], [-0.745, 4.748, -12.122], [-8.777, 9.556, -12.132], [-3.636, 10.316, -12.02], [-7.946, 13.976, -11.87], [0.241, 2.18, -11.836], [-8.231, 11.675, -10.273], [-4.096, 7.627, -10.31], [-6.665, 9.738, -10.089], [-1.539, 2.137, -10.049], [-9.946, 14.041, -10.079], [-6.197, 13.927, -10.022], [-2.107, 6.154, -9.9], [-5.962, 5.968, -9.928], [2.067, 4.076, -8.624], [-6.043, 11.878, -8.628], [-1.951, 4.071, -8.565], [-10.136, 12.036, -8.513], [-6.075, 7.984, -8.472], [-1.963, 8.07, -8.396], [-8.052, 12.013, -7.163], [0.078, 4.055, -7.155], [-4.034, 8.044, -7.07], [3.946, 4.013, -7.06], [-4.113, 11.995, -7.078], [-3.91, 4.005, -7.06], [-8.04, 10.02, -5.708], [-8.028, 14.016, -5.7], [-4.01, 6.023, -5.683], [-4.024, 10.025, -5.654], [0.006, 2.046, -5.705], [0.017, 6.011, -5.679], [-6.021, 6.021, -4.257], [-6.021, 10.034, -4.257], [-2.007, 2.007, -4.257], [-2.007, 6.021, -4.257], [-10.034, 10.034, -4.257], [2.007, 2.007, -4.257], [-6.021, 8.028, -2.838], [-6.021, 12.041, -2.838], [-2.007, 4.014, -2.838], [-2.007, 8.028, -2.838], [-10.034, 12.041, -2.838], [2.007, 4.014, -2.838], [-4.014, 4.014, -1.419], [-4.014, 8.028, -1.419], [0.0, 0.0, -1.419], [0.0, 4.014, -1.419], [-8.028, 8.028, -1.419], [-8.028, 12.041, -1.419], [-4.014, 6.021, 0.0], [-4.014, 10.034, 0.0], [0.0, 2.007, 0.0], [0.0, 6.021, 0.0], [-8.028, 10.034, 0.0], [-8.028, 14.048, 0.0], [-2.007, 2.007, 1.419], [-2.007, 6.021, 1.419], [-10.034, 10.034, 1.419], [2.007, 2.007, 1.419], [-6.021, 6.021, 1.419], [-6.021, 10.034, 1.419], [-2.007, 4.014, 2.838], [-2.007, 8.028, 2.838], [-10.034, 12.041, 2.838], [2.007, 4.014, 2.838], [-6.021, 8.028, 2.838], [-6.021, 12.041, 2.838], [0.0, 0.0, 4.257], [0.0, 4.014, 4.257], [-8.028, 8.028, 4.257], [-8.028, 12.041, 4.257], [-4.014, 4.014, 4.257], [-4.014, 8.028, 4.257], [0.008, 2.009, 5.714], [0.061, 6.036, 5.693], [-8.079, 10.028, 5.68], [-8.045, 14.041, 5.697], [-3.973, 6.02, 5.668], [-4.024, 10.028, 5.691], [-5.983, 6.084, 7.036], [-1.947, 6.137, 7.055], [-6.077, 10.02, 7.064], [-10.033, 13.971, 7.127], [-6.058, 14.024, 7.122], [-1.968, 2.027, 7.171], [-2.024, 8.122, 8.505], [1.983, 3.971, 8.546], [-6.035, 8.027, 8.506], [-1.979, 4.164, 8.545], [-10.087, 11.975, 8.608], [-6.091, 11.996, 8.529], [-4.043, 11.398, 9.762], [-3.95, 4.565, 10.008], [-4.033, 8.117, 10.03], [-1.525, 2.15, 10.131], [-8.065, 11.739, 10.042], [3.932, 4.012, 10.126], [0.097, 4.299, 10.144], [-1.379, 6.449, 10.418], [-3.953, 6.288, 11.819], [-4.221, 10.074, 11.751], [-8.356, 13.879, 11.939], [-9.98, 11.593, 11.729], [-5.287, 12.847, 12.048], [0.637, 6.659, 12.279], [0.311, 1.99, 12.128], [-6.098, 8.061, 12.162], [1.975, 4.197, 12.21], [-7.195, 10.643, 12.082], [-2.046, 8.423, 12.231], [-1.22, 4.364, 12.303], [-9.991, 13.754, 14.199], [-3.891, 8.244, 14.323], [-6.864, 13.364, 14.334], [-1.501, 2.327, 14.36], [-2.572, 5.723, 14.283], [-7.535, 8.717, 14.476], [-0.597, 7.826, 14.555], [3.841, 3.902, 14.399], [-5.439, 10.679, 14.31], [-8.803, 11.283, 14.243], [0.416, 4.464, 14.512], [-1.915, 10.284, 14.573], [2.05, 4.554, 16.711], [-10.399, 11.71, 16.542], [-1.026, 5.56, 16.648], [-3.774, 10.589, 16.617], [-4.096, 5.913, 16.701], [-7.155, 11.062, 16.528], [0.272, 2.274, 16.59], [-8.485, 13.748, 16.564], [1.153, 7.282, 16.622], [-5.684, 8.521, 16.581], [-2.3, 8.017, 16.768], [-5.178, 13.114, 16.613], [1.94, 2.093, 18.795], [-6.86, 13.593, 18.808], [-1.539, 2.587, 19.005], [-4.13, 8.506, 18.825], [-0.55, 7.412, 18.945], [-7.333, 8.772, 18.792], [3.89, 4.084, 18.801], [-8.755, 11.463, 18.786], [0.46, 4.654, 18.923], [-1.831, 10.23, 18.92], [-2.554, 5.376, 18.968], [-5.506, 10.943, 18.795]]}, "structure_relaxed_in_r2scan": {"lattice_angstrom": [[4.014, 4.014, 0.0], [-12.041, 12.041, 0.0], [4.79, -0.805, 35.65]], "species": ["In", "In", "In", "In", "In", "Pd", "Pd", "Pd", "In", "Pd", "Pd", "Pd", "In", "Pd", "In", "Pd", "Pd", "In", "In", "In", "Pd", "In", "Pd", "Pd", "Pd", "Pd", "Al", "Al", "Al", "Al", "Al", "Al", "As", "As", "As", "As", "As", "As", "Al", "Al", "Al", "Al", "Al", "Al", "As", "As", "As", "As", "As", "As", "Al", "Al", "Al", "Al", "Al", "Al", "As", "As", "As", "As", "As", "As", "Al", "Al", "Al", "Al", "Al", "Al", "As", "As", "As", "As", "As", "As", "Al", "Al", "Al", "Al", "Al", "Al", "As", "As", "As", "As", "As", "As", "Al", "Al", "Al", "Al", "Al", "Al", "As", "As", "As", "As", "As", "As", "Al", "Al", "Al", "Al", "Al", "Al", "As", "As", "As", "As", "As", "As", "Al", "Al", "Al", "Pd", "Al", "Al", "Al", "Pd", "Pd", "Pd", "In", "Pd", "In", "In", "In", "In", "Pd", "Pd", "In", "Pd", "Pd", "Pd", "Pd", "Pd", "In", "Pd", "Pd", "In", "In", "In", "In", "In", "Pd", "Pd", "Pd", "Pd", "Pd", "Pd", "In", "In", "In", "In", "In", "In", "Pd", "Pd", "Pd", "Pd", "Pd", "Pd", "In", "In", "In", "In", "In", "In"], "cartesian_positions_angstrom": [[-0.488, 7.1, -14.515], [-9.82, 14.063, -14.619], [-1.134, 2.606, -14.516], [-7.306, 8.575, -14.495], [-6.474, 13.603, -14.51], [-8.492, 11.598, -14.578], [-5.043, 10.354, -14.564], [0.883, 4.586, -14.581], [-3.99, 7.721, -14.122], [-2.568, 5.138, -14.472], [-11.921, 12.13, -14.43], [-5.876, 5.531, -14.313], [-6.641, 11.453, -12.475], [-2.77, 2.616, -12.264], [-10.127, 12.024, -12.288], [-5.909, 8.824, -12.222], [-1.933, 7.11, -12.218], [2.377, 4.055, -12.236], [-4.16, 5.218, -12.061], [-0.76, 4.688, -12.112], [-8.795, 9.576, -12.217], [-3.577, 10.374, -12.076], [-7.941, 13.973, -11.872], [0.193, 2.137, -11.829], [-8.234, 11.627, -10.278], [-4.186, 7.481, -10.5], [-6.543, 9.799, -10.034], [-1.572, 2.126, -10.051], [-9.965, 14.034, -10.071], [-6.17, 13.937, -10.028], [-2.19, 6.138, -9.908], [-6.022, 5.957, -9.885], [2.065, 4.067, -8.616], [-6.031, 11.923, -8.577], [-1.969, 4.061, -8.558], [-10.108, 12.049, -8.497], [-6.047, 7.992, -8.457], [-1.971, 8.044, -8.394], [-8.047, 12.029, -7.125], [0.066, 4.052, -7.154], [-4.021, 8.045, -7.051], [3.954, 4.016, -7.067], [-4.077, 12.009, -7.07], [-3.926, 4.011, -7.055], [-8.037, 10.027, -5.686], [-8.029, 14.034, -5.677], [-4.008, 6.026, -5.666], [-4.02, 10.034, -5.644], [0.004, 2.043, -5.695], [0.014, 6.013, -5.671], [-6.021, 6.021, -4.257], [-6.021, 10.034, -4.257], [-2.007, 2.007, -4.257], [-2.007, 6.021, -4.257], [-10.034, 10.034, -4.257], [2.007, 2.007, -4.257], [-6.021, 8.028, -2.838], [-6.021, 12.041, -2.838], [-2.007, 4.014, -2.838], [-2.007, 8.028, -2.838], [-10.034, 12.041, -2.838], [2.007, 4.014, -2.838], [-4.014, 4.014, -1.419], [-4.014, 8.028, -1.419], [0.0, 0.0, -1.419], [0.0, 4.014, -1.419], [-8.028, 8.028, -1.419], [-8.028, 12.041, -1.419], [-4.014, 6.021, 0.0], [-4.014, 10.034, 0.0], [0.0, 2.007, 0.0], [0.0, 6.021, 0.0], [-8.028, 10.034, 0.0], [-8.028, 14.048, 0.0], [-2.007, 2.007, 1.419], [-2.007, 6.021, 1.419], [-10.034, 10.034, 1.419], [2.007, 2.007, 1.419], [-6.021, 6.021, 1.419], [-6.021, 10.034, 1.419], [-2.007, 4.014, 2.838], [-2.007, 8.028, 2.838], [-10.034, 12.041, 2.838], [2.007, 4.014, 2.838], [-6.021, 8.028, 2.838], [-6.021, 12.041, 2.838], [0.0, 0.0, 4.257], [0.0, 4.014, 4.257], [-8.028, 8.028, 4.257], [-8.028, 12.041, 4.257], [-4.014, 4.014, 4.257], [-4.014, 8.028, 4.257], [-0.016, 2.009, 5.694], [0.046, 6.033, 5.676], [-8.081, 10.025, 5.66], [-8.059, 14.04, 5.678], [-3.984, 6.022, 5.649], [-4.039, 10.032, 5.671], [-6.0, 6.062, 7.025], [-1.962, 6.115, 7.046], [-6.085, 10.008, 7.061], [-10.057, 13.98, 7.107], [-6.066, 14.005, 7.099], [-1.994, 2.028, 7.158], [-2.019, 8.1, 8.484], [1.975, 3.978, 8.541], [-6.039, 8.008, 8.481], [-1.995, 4.152, 8.53], [-10.1, 11.974, 8.549], [-6.128, 11.98, 8.52], [-4.07, 11.442, 9.772], [-3.96, 4.544, 9.995], [-4.03, 8.121, 9.989], [-1.518, 2.145, 10.194], [-8.134, 11.812, 10.037], [3.96, 3.994, 10.082], [0.079, 4.254, 10.127], [-1.336, 6.418, 10.442], [-3.974, 6.302, 11.793], [-4.194, 10.073, 11.75], [-8.329, 13.861, 11.939], [-10.064, 11.635, 11.922], [-5.213, 12.926, 12.036], [0.637, 6.608, 12.291], [0.33, 1.974, 12.128], [-6.143, 8.154, 12.091], [2.003, 4.159, 12.216], [-7.215, 10.819, 12.148], [-2.046, 8.4, 12.213], [-1.204, 4.329, 12.33], [-9.966, 13.823, 14.262], [-3.91, 8.324, 14.368], [-6.797, 13.389, 14.377], [-1.534, 2.278, 14.402], [-2.554, 5.74, 14.281], [-7.393, 8.821, 14.526], [-0.544, 7.843, 14.539], [3.929, 3.91, 14.37], [-5.35, 10.783, 14.326], [-8.739, 11.331, 14.377], [0.445, 4.383, 14.525], [-1.875, 10.313, 14.518], [2.104, 4.445, 16.744], [-10.426, 11.72, 16.596], [-1.039, 5.43, 16.672], [-3.67, 10.511, 16.678], [-4.183, 5.847, 16.784], [-7.033, 11.079, 16.632], [0.241, 2.281, 16.658], [-8.484, 13.78, 16.623], [1.119, 7.231, 16.65], [-5.612, 8.496, 16.642], [-2.286, 7.932, 16.721], [-5.096, 13.119, 16.656], [1.936, 2.212, 18.885], [-6.798, 13.575, 18.812], [-1.491, 2.713, 19.018], [-4.058, 8.075, 18.906], [-0.574, 7.432, 18.974], [-7.292, 8.711, 18.791], [3.949, 4.121, 18.866], [-8.716, 11.5, 18.844], [0.514, 4.754, 18.977], [-1.995, 10.127, 18.96], [-2.568, 5.404, 19.004], [-5.425, 10.874, 18.885]]}}, {"contact_face": "(110)", "contact_strains_percent": [6.4, 0.3], "area_angstrom2": 96.7, "formula": "Al48As42In35Pd39", "electron_barrier_eV": 0.96, "hole_barrier_eV": 1.03, "interface_energy_J_per_m2": 0.88, "rough_electron_barriers_at_the_semiconductors_upper_and_lower_faces_from_the_field_in_its_middle_eV": [1.05, 0.88], "k_mesh": [4, 2, 1], "largest_force_eV_per_angstrom": 0.048, "relaxation_settled": true, "thickest_mixed_layer_angstrom": 0.2, "contact_atoms": 74, "contact_atoms_over_3.6_angstrom_from_the_semiconductors": 48, "structure_from_the_learned_potential": {"lattice_angstrom": [[8.028, 0.0, 0.0], [0.0, 12.041, 0.0], [-1.376, -3.539, 35.388]], "species": ["In", "In", "In", "In", "In", "In", "Pd", "Pd", "Pd", "Pd", "Pd", "Pd", "Pd", "Pd", "Pd", "In", "In", "In", "In", "In", "In", "Pd", "Pd", "Pd", "Pd", "Al", "Al", "Al", "Pd", "Al", "Al", "Al", "As", "As", "As", "As", "As", "As", "Al", "Al", "Al", "Al", "Al", "Al", "As", "As", "As", "As", "As", "As", "Al", "Al", "Al", "Al", "Al", "Al", "As", "As", "As", "As", "As", "As", "Al", "Al", "Al", "Al", "Al", "Al", "As", "As", "As", "As", "As", "As", "Al", "Al", "Al", "Al", "Al", "Al", "As", "As", "As", "As", "As", "As", "Al", "Al", "Al", "Al", "Al", "Al", "As", "As", "As", "As", "As", "As", "Al", "Al", "Al", "Al", "Al", "Al", "As", "As", "As", "As", "As", "As", "Al", "Al", "Al", "Al", "Al", "Al", "Pd", "In", "Pd", "Pd", "In", "Pd", "Pd", "In", "In", "In", "Pd", "Pd", "Pd", "Pd", "Pd", "In", "In", "In", "Pd", "Pd", "In", "Pd", "In", "In", "Pd", "Pd", "Pd", "Pd", "Pd", "Pd", "In", "In", "In", "In", "In", "In", "Pd", "Pd", "Pd", "Pd", "Pd", "Pd", "In", "In", "In", "In", "In", "In"], "cartesian_positions_angstrom": [[5.615, 2.005, -14.753], [3.073, 10.199, -14.578], [0.369, 0.094, -14.564], [3.178, 4.0, -14.261], [0.502, 6.007, -14.383], [5.867, 8.386, -14.331], [0.295, 2.951, -14.592], [0.364, 9.376, -14.61], [2.962, 1.132, -14.587], [5.752, 5.662, -14.397], [3.294, 7.431, -14.345], [5.765, 11.181, -14.519], [6.76, 1.31, -12.431], [2.28, 5.512, -12.3], [1.74, 10.957, -12.289], [6.597, 3.977, -12.418], [1.407, 1.974, -12.317], [1.562, 8.22, -12.327], [4.254, 0.111, -12.295], [7.104, 10.438, -12.12], [4.673, 6.699, -11.957], [4.238, 9.471, -11.96], [4.056, 2.656, -11.687], [7.655, 6.307, -11.716], [0.27, 0.492, -10.228], [5.945, 1.86, -10.134], [2.56, 10.024, -10.1], [1.52, 6.01, -10.014], [3.921, 4.92, -9.983], [5.581, 9.807, -9.919], [2.455, 2.061, -9.834], [6.258, 5.957, -9.782], [2.006, 8.053, -8.618], [5.991, 11.918, -8.616], [5.99, 3.835, -8.543], [2.178, 11.973, -8.558], [1.872, 4.016, -8.482], [6.052, 7.97, -8.404], [0.038, 12.021, -7.225], [3.956, 4.069, -7.135], [3.972, 7.994, -7.108], [0.068, 8.102, -7.092], [4.105, 0.012, -7.017], [7.942, 4.008, -7.015], [4.01, 2.05, -5.689], [4.007, 6.02, -5.672], [4.012, 10.01, -5.681], [8.024, 1.952, -5.713], [8.028, 6.058, -5.688], [8.042, 10.085, -5.689], [6.021, 10.034, -4.257], [6.021, 2.007, -4.257], [6.021, 6.021, -4.257], [2.007, 10.034, -4.257], [2.007, 2.007, -4.257], [2.007, 6.021, -4.257], [6.021, 0.0, -2.838], [6.021, 4.014, -2.838], [6.021, 8.028, -2.838], [2.007, 12.041, -2.838], [2.007, 4.014, -2.838], [2.007, 8.028, -2.838], [0.0, 8.028, -1.419], [0.0, 0.0, -1.419], [0.0, 4.014, -1.419], [4.014, 8.028, -1.419], [4.014, 0.0, -1.419], [4.014, 4.014, -1.419], [0.0, 10.034, 0.0], [0.0, 2.007, 0.0], [0.0, 6.021, 0.0], [4.014, 10.034, 0.0], [4.014, 2.007, 0.0], [4.014, 6.021, 0.0], [2.007, 6.021, 1.419], [2.007, 10.034, 1.419], [2.007, 2.007, 1.419], [6.021, 6.021, 1.419], [6.021, 10.034, 1.419], [6.021, 2.007, 1.419], [2.007, 8.028, 2.838], [2.007, 0.0, 2.838], [2.007, 4.014, 2.838], [6.021, 8.028, 2.838], [6.021, 0.0, 2.838], [6.021, 4.014, 2.838], [4.014, 4.014, 4.257], [4.014, 8.028, 4.257], [4.014, 0.0, 4.257], [8.028, 4.014, 4.257], [8.028, 8.028, 4.257], [8.028, 0.0, 4.257], [3.984, 6.018, 5.677], [4.022, 10.03, 5.649], [4.017, 2.014, 5.732], [8.01, 6.02, 5.755], [8.045, 10.03, 5.656], [8.046, 2.011, 5.658], [2.025, 10.047, 7.052], [6.032, 10.006, 7.034], [1.96, 2.029, 7.134], [6.088, 2.014, 7.097], [2.037, 6.027, 7.163], [5.934, 6.033, 7.139], [6.161, 11.984, 8.458], [2.112, -0.004, 8.496], [5.887, 8.084, 8.541], [2.043, 8.086, 8.561], [5.971, 4.001, 8.546], [1.893, 4.027, 8.665], [0.126, 11.377, 9.818], [7.966, 7.833, 9.841], [3.951, 3.197, 9.792], [4.198, 12.009, 9.943], [3.946, 8.69, 10.119], [7.879, 4.525, 10.151], [1.062, 9.56, 11.384], [7.153, 2.378, 11.701], [7.272, 6.344, 11.763], [4.311, 1.735, 11.729], [6.527, 9.103, 12.038], [4.082, 10.493, 11.857], [2.153, 3.911, 11.561], [1.874, 6.67, 11.975], [1.911, 0.323, 11.992], [4.863, 4.796, 11.925], [7.23, 11.751, 12.084], [4.394, 7.476, 12.244], [0.326, 7.987, 13.967], [5.815, 3.425, 14.187], [0.331, 1.596, 14.179], [0.384, 4.493, 13.895], [5.587, 0.658, 14.086], [2.957, 9.006, 13.938], [3.178, 5.421, 14.127], [5.573, 10.015, 14.391], [3.018, 2.652, 14.047], [2.985, 11.824, 14.396], [0.304, 10.75, 14.378], [5.917, 6.473, 14.299], [4.237, 7.742, 16.122], [4.272, 1.629, 16.468], [1.638, 9.272, 16.344], [7.166, 5.247, 16.441], [1.728, 3.707, 16.295], [6.757, 11.738, 16.528], [6.956, 8.579, 16.282], [7.035, 2.501, 16.526], [4.15, 10.667, 16.616], [1.648, 6.526, 16.177], [4.414, 4.51, 16.412], [1.571, 0.751, 16.48], [2.996, 5.518, 18.602], [2.842, 11.899, 18.727], [0.286, 7.53, 18.48], [5.741, 3.666, 18.8], [0.205, 1.247, 18.81], [5.698, 9.365, 18.545], [5.644, 6.558, 18.454], [5.517, 0.706, 18.808], [2.973, 8.438, 18.569], [0.372, 4.503, 18.757], [2.899, 2.666, 18.724], [0.307, 10.521, 18.508]]}, "structure_relaxed_in_r2scan": {"lattice_angstrom": [[8.028, 0.0, 0.0], [0.0, 12.041, 0.0], [-1.385, -3.577, 35.428]], "species": ["In", "In", "In", "In", "In", "In", "Pd", "Pd", "Pd", "Pd", "Pd", "Pd", "Pd", "Pd", "Pd", "In", "In", "In", "In", "In", "In", "Pd", "Pd", "Pd", "Pd", "Al", "Al", "Al", "Pd", "Al", "Al", "Al", "As", "As", "As", "As", "As", "As", "Al", "Al", "Al", "Al", "Al", "Al", "As", "As", "As", "As", "As", "As", "Al", "Al", "Al", "Al", "Al", "Al", "As", "As", "As", "As", "As", "As", "Al", "Al", "Al", "Al", "Al", "Al", "As", "As", "As", "As", "As", "As", "Al", "Al", "Al", "Al", "Al", "Al", "As", "As", "As", "As", "As", "As", "Al", "Al", "Al", "Al", "Al", "Al", "As", "As", "As", "As", "As", "As", "Al", "Al", "Al", "Al", "Al", "Al", "As", "As", "As", "As", "As", "As", "Al", "Al", "Al", "Al", "Al", "Al", "Pd", "In", "Pd", "Pd", "In", "Pd", "Pd", "In", "In", "In", "Pd", "Pd", "Pd", "Pd", "Pd", "In", "In", "In", "Pd", "Pd", "In", "Pd", "In", "In", "Pd", "Pd", "Pd", "Pd", "Pd", "Pd", "In", "In", "In", "In", "In", "In", "Pd", "Pd", "Pd", "Pd", "Pd", "Pd", "In", "In", "In", "In", "In", "In"], "cartesian_positions_angstrom": [[5.598, 2.012, -14.826], [3.072, 10.212, -14.598], [0.325, 0.086, -14.526], [3.16, 3.966, -14.271], [0.524, 5.989, -14.38], [5.886, 8.387, -14.3], [0.311, 2.888, -14.7], [0.383, 9.368, -14.638], [2.934, 1.039, -14.66], [5.683, 5.66, -14.442], [3.278, 7.493, -14.389], [5.699, 11.172, -14.458], [6.746, 1.34, -12.484], [2.375, 5.565, -12.303], [1.737, 10.924, -12.302], [6.534, 3.982, -12.478], [1.399, 2.04, -12.344], [1.501, 8.223, -12.339], [4.207, 0.196, -12.296], [7.105, 10.502, -12.069], [4.737, 6.756, -11.96], [4.299, 9.532, -11.982], [4.014, 2.721, -11.582], [7.689, 6.255, -11.768], [0.245, 0.53, -10.294], [5.973, 1.864, -10.139], [2.607, 10.0, -10.109], [1.519, 6.038, -10.034], [3.933, 5.05, -9.956], [5.594, 9.825, -9.889], [2.359, 2.017, -9.824], [6.318, 5.977, -9.788], [1.993, 8.052, -8.613], [5.99, 11.931, -8.598], [5.994, 3.847, -8.565], [2.128, 11.93, -8.565], [1.929, 4.026, -8.5], [6.055, 7.972, -8.392], [0.026, 12.007, -7.201], [3.98, 4.039, -7.121], [3.968, 7.977, -7.117], [0.065, 8.097, -7.082], [4.07, 0.003, -7.039], [7.968, 4.008, -7.049], [4.01, 2.031, -5.679], [4.01, 6.006, -5.666], [4.011, 10.0, -5.681], [8.028, 1.959, -5.711], [8.032, 6.047, -5.687], [8.037, 10.077, -5.668], [6.021, 10.034, -4.257], [6.021, 2.007, -4.257], [6.021, 6.021, -4.257], [2.007, 10.034, -4.257], [2.007, 2.007, -4.257], [2.007, 6.021, -4.257], [6.021, 0.0, -2.838], [6.021, 4.014, -2.838], [6.021, 8.028, -2.838], [2.007, 12.041, -2.838], [2.007, 4.014, -2.838], [2.007, 8.028, -2.838], [0.0, 8.028, -1.419], [0.0, 0.0, -1.419], [0.0, 4.014, -1.419], [4.014, 8.028, -1.419], [4.014, 0.0, -1.419], [4.014, 4.014, -1.419], [0.0, 10.034, 0.0], [0.0, 2.007, 0.0], [0.0, 6.021, 0.0], [4.014, 10.034, 0.0], [4.014, 2.007, 0.0], [4.014, 6.021, 0.0], [2.007, 6.021, 1.419], [2.007, 10.034, 1.419], [2.007, 2.007, 1.419], [6.021, 6.021, 1.419], [6.021, 10.034, 1.419], [6.021, 2.007, 1.419], [2.007, 8.028, 2.838], [2.007, 0.0, 2.838], [2.007, 4.014, 2.838], [6.021, 8.028, 2.838], [6.021, 0.0, 2.838], [6.021, 4.014, 2.838], [4.014, 4.014, 4.257], [4.014, 8.028, 4.257], [4.014, 0.0, 4.257], [8.028, 4.014, 4.257], [8.028, 8.028, 4.257], [8.028, 0.0, 4.257], [3.954, 6.025, 5.668], [4.008, 10.029, 5.652], [4.009, 2.014, 5.713], [8.004, 6.03, 5.742], [8.047, 10.029, 5.648], [8.034, 2.011, 5.64], [2.011, 10.047, 7.078], [6.032, 10.016, 7.031], [1.952, 2.023, 7.112], [6.074, 2.013, 7.086], [2.013, 6.03, 7.184], [5.92, 6.026, 7.11], [6.144, 12.0, 8.451], [2.107, 0.007, 8.488], [5.866, 8.072, 8.504], [2.019, 8.105, 8.629], [5.961, 4.012, 8.517], [1.885, 4.01, 8.627], [0.109, 11.456, 9.823], [7.885, 7.702, 9.847], [3.936, 3.246, 9.788], [4.184, 12.002, 9.958], [3.991, 8.679, 10.124], [7.866, 4.454, 10.117], [1.048, 9.481, 11.229], [7.162, 2.308, 11.704], [7.31, 6.256, 11.795], [4.3, 1.792, 11.72], [6.552, 9.067, 12.073], [4.085, 10.446, 11.867], [2.095, 3.91, 11.66], [1.882, 6.672, 11.984], [1.983, 0.271, 12.03], [4.867, 4.764, 11.943], [7.379, 11.677, 12.137], [4.411, 7.432, 12.258], [0.372, 7.951, 13.991], [5.748, 3.318, 14.175], [0.319, 1.57, 14.228], [0.343, 4.449, 13.911], [5.566, 0.592, 13.981], [3.02, 8.987, 13.973], [3.129, 5.395, 14.126], [5.629, 10.001, 14.45], [2.984, 2.609, 14.034], [2.972, 11.766, 14.49], [0.334, 10.725, 14.5], [5.969, 6.402, 14.273], [4.27, 7.513, 16.158], [4.314, 1.695, 16.42], [1.706, 9.207, 16.358], [7.136, 5.355, 16.566], [1.763, 3.701, 16.285], [6.738, 11.869, 16.515], [6.966, 8.492, 16.292], [7.049, 2.589, 16.517], [4.177, 10.65, 16.674], [1.628, 6.485, 16.209], [4.445, 4.546, 16.397], [1.591, 0.805, 16.525], [3.01, 5.55, 18.566], [2.917, 12.036, 18.754], [0.288, 7.649, 18.568], [5.775, 3.624, 18.856], [0.179, 1.252, 18.816], [5.77, 9.387, 18.546], [5.648, 6.563, 18.553], [5.535, 0.718, 18.843], [3.038, 8.396, 18.576], [0.391, 4.469, 18.784], [2.94, 2.74, 18.706], [0.366, 10.549, 18.449]]}}], "notes_on_the_results": {"notes": ["the search could add or remove atoms at the chemical potentials given, as if from a reservoir, and the interface energy includes what that gained; had the two crystals been their only source, with pure elements left over, the same cells would give 1.46 J/m², or less if those elements reacted in turn"]}, "run_times": ["structure search with the learned potential PET-MAD, 4 runs (151 to 166 atoms): 740 to 766 s each on 16 vCPUs (AMD EPYC).", "r²SCAN relaxation in our DFT code, 4 runs (151 to 166 atoms): 334 to 691 s each on 16 vCPUs (AMD EPYC, Intel Xeon).", "r²SCAN single point in our DFT code (153 atoms): 475 s on 16 vCPUs (AMD EPYC).", "r²SCAN single point in our DFT code, 2 runs (151 to 164 atoms): 254 to 317 s each on 16 vCPUs (AMD EPYC).", "r²SCAN single point in our DFT code (166 atoms): 281 s on 60 vCPUs (Intel Xeon)."]}